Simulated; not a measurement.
{"formula": "KNa4BiO5", "space_group": "C2/m", "property": "effective masses", "method": {"name": "r²SCAN without spin–orbit coupling or phonons, as the bare bands' conductivity masses, averaged over each edge's carriers at 300 K", "program": "The DFT code and BoltzTraP2 26.3.1"}, "notes": ["A carrier's mass is the harmonic mean over directions.", "The distance to the next band is the least at one k-point, among the states within 0.1 eV of the edge.", "Spin–orbit coupling on its heavy atoms can change the masses markedly.", "Coordinates of k are in the reciprocal axes of the conventional cell.", "The remaining notes are on the crystal's structure and ground state.", "The gap in r²SCAN is typically 20 to 30% too narrow, by our tests."], "caution": "Some of these results are doubtful; see the notes after them.", "structure": {"cell": {"a": 10.932, "b": 4.513, "c": 7.228, "beta": 106.86}, "sites": [["K", "2a", 0, 0, 0], ["Na", "4i", 0.3138, 0, 0.222], ["Na", "4i", 0.3179, 0, 0.628], ["Bi", "2c", 0, 0, 0.5], ["O", "2d", 0, 0.5, 0.5], ["O", "4i", 0.1405, 0, 0.3538], ["O", "4i", 0.1471, 0, 0.7675]], "relaxed_in": "r²SCAN", "starting_structure": "a calculated one, made by putting other elements into a structure from the Materials Project or the Crystallography Open Database and relaxing it with the learned potential PET-OMat"}, "values": {"electron_mass_mₑ": 0.45, "electron_masses_by_direction_mₑ": {"at 17° from the normal to the ab plane": 0.39, "along b": 0.47, "at 17° from a": 0.5}, "electron_density_of_states_mass_mₑ": 0.44, "effective_density_of_conduction_states_at_300_K_per_cm3": 7.3e+18, "conduction_bottom_at": "Γ", "distance_to_the_next_conduction_band_eV": 2.43, "hole_mass_mₑ": 4.5, "hole_masses_by_direction_mₑ": {"at 3° from c": 1.9, "at 3° from the normal to the bc plane": 8.4, "along b": 40}, "hole_density_of_states_mass_mₑ": 7.1, "effective_density_of_valence_states_at_300_K_per_cm3": 4.8e+20, "valence_top_at": "zone-boundary point k = (1, 0, −0.5)", "distance_to_the_next_valence_band_eV": 0.08}, "ground_state": {"method": "r²SCAN", "program": "dft", "energy_above_hull_meV_per_atom": 36, "magnetic_order": "none"}, "notes_on_the_results": {"notes": ["The gap of these bands, 1.31 eV, is well under HSE06's with spin–orbit coupling, 2.35, so their edges may be other states than the real ones, or have other shapes."], "on_the_method": {"known_error": "We have no test on bands as narrow as its holes', whose masses depend strongly on the functional, and whose real carriers often hop as small polarons."}}, "run_times": {"this_property": ["r²SCAN single point with band energies, 2 runs (11 atoms, 50 k-points): 9 s (bands at 18 k-points) and 22 s (bands at 86 k-points) on 4 vCPUs (Intel Xeon).", "r²SCAN single point with band energies, 4 runs (11 atoms, 50 k-points): from 8 s (bands at 304 k-points) to 14 s (bands at 320 k-points) on 16 vCPUs (Intel Xeon), summing to 42 s.", "BoltzTraP2, band interpolation and Boltzmann transport (11 atoms, 6 bands, 509 irreducible k-points): 27 s on 4 vCPUs (Intel Xeon).", "Together these used 15 vCPU-minutes."]}}